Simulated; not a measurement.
{"formula": "C7H3N2NaO6", "space_group": "P3_121", "property": "electronic permittivity and Born charges", "method": {"name": "HSE06 perturbation theory, with the ions held, on the structure from r²SCAN+rVV10", "program": "dft", "known_error": "In our tests of HSE06 on 19 crystals without moments, the electronic permittivity was typically 2% from the measured one, and at worst 35% too low, but no tested crystal was molecular or hydrogen-bonded."}, "notes": ["The indices and the reflectance, at normal incidence, hold well below the gap and above the vibrations, and the polarisability is by Clausius and Mossotti's relation. A single permittivity is a mean over directions, and the single index and the reflectance follow from the mean electronic permittivity. The principal indices are listed lowest first, and the birefringence is their spread.", "Tensors have x along a and y in the plane of a and b, and a Born tensor is that of the atom at its site's listed position, with a row for each direction of the field. An element's sites are numbered in the structure's order.", "The structure's stability wasn't tested in HSE06.", "The remaining notes are on the crystal's structure and ground state.", "The gap in r²SCAN+rVV10 is typically 20 to 30% too narrow, by our tests."], "values": {"electronic_permittivity": 2.7, "refractive_index": 1.64, "principal_refractive_indices": [1.634, 1.634, 1.661], "birefringence": 0.027, "reflectance_below_the_gap": 0.059, "electronic_polarisability_Å3_per_formula_unit": 17.7, "electronic_permittivity_tensor": [[2.67, 0, 0], [0, 2.67, 0], [0, 0, 2.76]], "born_charges_e": [{"site": "Na", "mean": 1.32, "tensor": [[1.31, 0, 0], [0, 1.44, -0.22], [0, 0.04, 1.2]]}, {"site": "C1", "mean": 1.9, "tensor": [[2.49, 0, 0], [0, 1.22, -1.09], [0, -0.94, 2.0]]}, {"site": "C2", "mean": -0.32, "tensor": [[-0.34, 0, 0], [0, -0.2, 0.42], [0, 0.33, -0.42]]}, {"site": "C3", "mean": 0.07, "tensor": [[-0.24, 0, 0], [0, 0.13, -0.31], [0, -0.14, 0.32]]}, {"site": "C4", "mean": -0.28, "tensor": [[-0.13, -0.03, -0.23], [0, -0.35, -0.26], [-0.15, -0.27, -0.36]]}, {"site": "C5", "mean": 0.12, "tensor": [[0.02, 0.13, 0.04], [-0.03, 0.24, 0.03], [-0.08, 0.26, 0.1]]}, {"site": "O1", "mean": -1.49, "tensor": [[-1.68, 0.41, -0.79], [0.15, -1.22, 0.06], [-0.74, 0.25, -1.57]]}, {"site": "O2", "mean": -0.98, "tensor": [[-0.52, 0.19, -0.18], [0.33, -1.71, -0.15], [-0.09, -0.14, -0.71]]}, {"site": "O3", "mean": -0.87, "tensor": [[-0.64, 0.03, -0.66], [0.14, -0.71, 0.02], [-0.44, -0.05, -1.26]]}, {"site": "N", "mean": 1.65, "tensor": [[0.79, -0.04, 0.9], [-0.33, 2.24, 0.47], [0.62, 0.45, 1.91]]}, {"site": "H1", "mean": 0.31, "tensor": [[0.37, 0, 0], [0, 0.31, 0.1], [0, 0.08, 0.26]]}, {"site": "H2", "mean": 0.21, "tensor": [[0.23, -0.02, 0.06], [-0.01, 0.19, 0.04], [0, -0.02, 0.2]]}]}, "structure": {"cell": {"a": 10.642, "c": 6.269}, "sites": [["Na", "3a", 0.1285, 0, "1/3"], ["C", "3b", 0.2, 0, "5/6"], ["C", "3b", 0.3421, 0, "5/6"], ["C", "3b", 0.6066, 0, "5/6"], ["C", "6c", 0.0723, 0.574, 0.3212], ["C", "6c", 0.0732, 0.4443, 0.325], ["O", "6c", 0.0667, 0.1801, 0.316], ["O", "6c", 0.1664, 0.8034, 0.4636], ["O", "6c", 0.1914, 0.6442, 0.6445], ["N", "6c", 0.1491, 0.6813, 0.4882], ["H", "3b", 0.708, 0, "5/6"], ["H", "6c", 0.1307, 0.4228, 0.4488]], "relaxed_in": "r²SCAN+rVV10", "starting_structure": "a measured one from the Crystallography Open Database"}, "ground_state": {"method": "r²SCAN+rVV10", "program": "dft", "energy_above_hull_meV_per_atom": 509, "magnetic_order": "none"}, "run_times": {"this_property": ["HSE06 single point (57 atoms, 9 k-points): 24 s on 16 vCPUs (Intel Xeon).", "HSE06 DFPT permittivity and Born charges with their ground state (57 atoms, 9 k-points, further k-points of its own for the field's response): 54 s on 32 vCPUs (AMD EPYC).", "Together these used 35 vCPU-minutes."]}}